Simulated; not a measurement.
{"material": "amorphous Al₅₀Si₂₀Hf₁₈La₁₂ oxide", "nominal_atomic_percent": {"Al": 18.59, "Hf": 6.69, "La": 4.46, "O": 62.83, "Si": 7.43}, "how_its_cells_were_made": "The learned potential PET-MAD-S 1.6 cooled 6 melts of about 100 atoms (starting temperature 3200 to 4300 K) at 70 to 94 K/ps, with its pressure corrected to DFT's, to 45% of their starting temperature, and then to 300 K in a few ps. VASP, in r²SCAN+rVV10 without spin, then relaxed each glass's atoms and volume at 0 K. Springs kept the hot anions from pairing. So fast a quench leaves more disorder than a real glass has, and the composition may really crystallise or unmix.", "cells": 6, "density": {"method": "The volume that VASP's r²SCAN+rVV10 gave after the learned potential's quench.", "known_error": "It was 4% from the measured density (root mean square) in 45 oxide glasses and dense films.", "g_per_cm3": 4.87}, "thermal_conductivity": {"method": "Calculated by the harmonic theory of Allen and Feldman, in r²SCAN+rVV10 without spin, by our plane-wave PAW DFT code. That relaxed each cell's atoms again at its volume, to 0.003 eV/Å, and found its force constants by perturbation theory, at 500 eV and Γ. They were interpolated to 4×4×4 wavevectors, with the long-ranged forces of the Born charges. A mode's diffusivity sums its couplings to the others by the heat flux, and we gave that sum's delta function a Gaussian's standard deviation of 1.3 to 1.4 meV, which is four spacings of the lower half of the modes. The modes have Bose–Einstein statistics, and the structure is frozen at every temperature. Anharmonicity, the long free paths of sound waves, any electrons' heat and a film's interfaces are left out.", "known_error": "It usually reads low, and it failed its check on films. For about 55 bulk oxide glasses at room temperature, it gave a median 0.8 of the measured value, and 0.65 to 1.1 for eight in ten. About a quarter of those were measured as diffusivities, which we multiplied by our own heat capacities. For 19 oxide and nitride films the median was 0.8 too, but that range was 0.5 to 1.6, and it predicted the changes between one laboratory's films no better than assuming none. In–Zn and In–Ga–Zn oxides read 0.45 to 0.75, and no oxide of Hf or Zr could be checked. Other temperatures are nearly unchecked, and the cold values can be much lower still, as Si₃N₄'s was at 100 K.", "numerical_tests": "In tests on three to fourteen oxide cells each, other k-points, a higher cutoff or HSE06 moved the value at 300 K by under 2%. Twice the atoms moved Al₂O₃'s by 2%, and SiO₂'s by −1 ± 8%. VASP's force constants, with our own sum, agreed within 3% in two cells.", "at_300_k_w_per_m_k": 0.869, "its_standard_error_over_the_cells": 0.01, "by_cell_at_300_k_w_per_m_k": {"1": 0.894, "2": 0.898, "3": 0.825, "4": 0.908, "5": 0.853, "6": 0.838}, "thermal_diffusivity_at_300_k_mm2_per_s": 0.375, "by_temperature_w_per_m_k": {"100 K": 0.376, "150 K": 0.556, "200 K": 0.693, "250 K": 0.795, "300 K": 0.869, "400 K": 0.967, "500 K": 1.02, "600 K": 1.06}}, "minimum_thermal_conductivity": {"method": "Cahill and Pohl's formula, for comparison, with the speeds of sound from Voigt's averages of VASP's r²SCAN+rVV10 elastic constants. For those a learned potential proposed how the ions follow a strain.", "known_error": "For about 75 oxides and nitrides, the value at 300 K was a median 1.0 times the measured one, and 0.7 to 1.6 for eight in ten. Such cells' Young's moduli average about a fifth under the measured ones, so the speeds are probably a tenth low.", "longitudinal_and_transverse_speeds_km_per_s": [5.75, 3.11], "at_300_k_w_per_m_k": 1.1, "at_high_temperature_w_per_m_k": 1.3}, "thermodynamics": {"method": "Our harmonic sums over the same r²SCAN+rVV10 modes of our DFT code, at constant volume.", "known_error": "They weren't checked against measurements. They leave out anharmonicity, expansion, the glass transition and the configurational entropy.", "heat_capacity_j_per_g_k": {"100 K": 0.171, "150 K": 0.27, "200 K": 0.355, "250 K": 0.422, "300 K": 0.476, "400 K": 0.55, "500 K": 0.595, "600 K": 0.624}, "vibrational_entropy_at_300_k_j_per_k_and_mole_of_atoms": 16.1, "zero_point_energy_mev_per_atom": 84.9}, "vibrations": {"method": "Our sums over the same harmonic r²SCAN+rVV10 modes and Allen–Feldman diffusivities of our DFT code, with the cells pooled. A participation ratio is 1 where all atoms share a mode's energy equally.", "known_error": "They weren't checked against measurements. In four cells of various glasses, VASP's wavenumbers agreed within about 5 cm⁻¹ (root mean square). So small a cell describes the lowest band poorly, and overstates a localised mode's participation ratio.", "columns": ["per cent of the modes", "their mean diffusivity in mm²/s", "per cent of the conductivity at 300 K", "their mean participation ratio at Γ", "per cent of the infrared intensity at Γ, by the Born charges of every cell"], "by_wavenumber_per_cm": {"0 to 100": [6.4, 0.592, 14.8, 0.15, 0.9], "100 to 200": [13.7, 0.422, 21.8, 0.32, 4.0], "200 to 300": [14.3, 0.401, 20.1, 0.45, 6.6], "300 to 400": [13.7, 0.378, 16.3, 0.44, 10.5], "400 to 500": [12.2, 0.349, 11.6, 0.41, 13.8], "500 to 600": [10.4, 0.298, 7.1, 0.36, 12.7], "600 to 700": [8.4, 0.247, 3.9, 0.28, 13.6], "700 to 800": [7.2, 0.207, 2.3, 0.21, 12.0], "800 to 900": [5.6, 0.166, 1.1, 0.13, 10.0], "900 to 1000": [4.8, 0.157, 0.7, 0.11, 8.5], "1000 to 1100": [2.6, 0.159, 0.3, 0.07, 6.1], "1100 to 1200": [0.7, 0.049, 0.0, 0.02, 1.4]}}, "dielectric_response": {"method": "Perturbation theory in r²SCAN+rVV10 by our DFT code, on a shifted 2×2×2 mesh, with the ions' part from the harmonic modes at Γ. One soft mode can dominate that part in a cell, so these are medians over every cell.", "known_error": "These weren't themselves checked against measurements. In 356 oxide cells both constants were a median 2% above those of a method in VASP, whose static constant erred by about 25% against measured oxides. That one was 1.6 to 1.8 times too high for five of nine films with much La or Zr, and only 0.4 to 0.6 of the four highest measured constants, those of Nb₂O₅, SrTa₂O₆, LaLuO₃ and a bismuth borate.", "electronic_dielectric_constant": 3.24, "static_dielectric_constant": 11.4, "mean_born_charges_e": {"Al": 2.84, "Hf": 4.6, "La": 4.04, "O": -2.01, "Si": 3.3}}, "run_times": ["r²SCAN+rVV10 relaxation, perturbation theory with a field and Allen–Feldman sums in our DFT code, 6 runs (97 to 102 atoms): 391 to 613 s each on 16 vCPUs (AMD EPYC)."]}